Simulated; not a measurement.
{"formula": "Pt2Cu5Au2", "space_group": "C2/m", "property": "Mössbauer parameters", "of": {"nucleus": "197Au"}, "method": {"name": "r²SCAN", "program": "dft", "known_error": "Those of linear gold(I) were 11 to 38% too small, and those of square-planar gold(III) up to 1.9 mm/s off, most of all where the measured one is near zero."}, "notes": ["Spin–orbit coupling is left out, which can move the gradients at and beside Pt and Au. In our tests it moved some heavy elements' by next to nothing, and Bi's in Bi₂Se₃ by over half."], "values": {"sites": {"Au": {"isomer_shift_mm_per_s": null, "quadrupole_splitting_mm_per_s": -0.52, "Vzz_1e21_V_per_m2": -4.75, "asymmetry": 0.36, "Vzz_axis": "along b"}}}, "structure": {"cell": {"a": 11.304, "b": 3.858, "c": 5.969, "beta": 108.45}, "sites": [["Pt", "4i", 0.4393, 0, 0.6809], ["Cu", "2a", 0, 0, 0], ["Cu", "4i", 0.2179, 0, 0.3199], ["Cu", "4i", 0.3361, 0, 0.0048], ["Au", "4i", 0.1227, 0, 0.6795]], "relaxed_in": "r²SCAN", "starting_structure": "a calculated one from the Alexandria database"}, "ground_state": {"method": "r²SCAN", "program": "dft", "energy_above_hull_meV_per_atom": 38, "magnetic_order": "none"}, "notes_on_the_results": {"notes": ["The parameters are for atoms at rest. Velocities are for the γ ray of 77.3 keV. The splitting has the sign of eQVzz, for the ground level's tabulated quadrupole moment Q of +547 mb (Stone, IAEA, INDC(NDS)-0833, 2021).", "At Au the isomer shift comes out as +1.47 mm/s.", "By Löwdin's projections in the DFT code, Au's d orbitals hold 9.73 electrons, and dxy + dx²−y² − (dxz + dyz)/2 − dz² is 0.00, with z along the axis of Vzz. These counts move charge from anions to cations, so they compare only between sites with like neighbours, and to about 0.03 electron. A positive imbalance makes Vzz more positive, but uneven p orbitals, which aren't counted, often outweigh it.", "The isomer shift is against a source in Pt, from the density at the nucleus by a straight line that is fitted to the measured shifts of 12 sites. It misses those by nearly a fifth of their range, so the shift isn't given as a value."]}, "run_times": {"this_property": ["r²SCAN single point with electric field gradients (9 atoms, 3,402 k-points): 33 s on 16 vCPUs (Intel Xeon).", "r²SCAN single point with electric field gradients on a coarser k-mesh as a check (9 atoms, 1,617 k-points): 34 s on 16 vCPUs (Intel Xeon).", "r²SCAN single point (9 atoms, 784 k-points): 17 s on 16 vCPUs (AMD EPYC).", "Together these used 22 vCPU-minutes."]}}